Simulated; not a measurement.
{"material": "Fm-3m ThN(100) on Fm-3m LaBi(100)", "family": "joints between two conductors", "design": {"substrate": "LaBi", "film": "ThN", "fit": 1}, "method": "One abrupt interface between two stoichiometric slabs in vacuum, at 0 K, with the film strained to the substrate. Indices are on the axes of each space group's standard setting. Each crystal was relaxed beforehand in r²SCAN+rVV10 in VASP. The learned potential PET-MAD ranked its faces and endings, and with D3 chose the arrangement, and but for magnetic metals and some other magnets set the film's thinning and inner displacements and each slab's far face, which DFT holds as they are. r²SCAN+rVV10 in our DFT code (PAW, 480 eV, dipole correction) relaxed up to 6 Å on each side of the interface, and the same atoms of each slab alone, for up to three pairs of endings. The values are those of the pair with the highest work of separation less the cost of its two cuts, which is the potential's less what the bare slabs gain in DFT.", "check_against_measurements": {"summary": "The works were compared with published values for 30 pairs. The 6 pairs of solid elements, whose values rest on estimated surface energies, were 0.27 J/m² off (root mean square), but the 24 of a metal on a carbide, nitride or boride, mostly measured as liquid drops and then raised by 28% (the median by which the solid metals' calculated surface energies exceed their liquids' measured surface tensions), were 1.3 J/m² too high on average, and their differences hardly beat predicting none (1.15 against 1.26 J/m²). The work functions of 41 faces, nearly all of elements, were 0.31 eV off, and 0.11 eV too low on average. Works between other compounds, and the distance, are unchecked. About a fifth of the library was added after this comparison: most of its magnets, ordered alloys and semimetals, every crystal of over 24 atoms, and those with Pr, Nd or a noble gas.", "properties": {"work of separation": {"bar": "missed, with an error in a change of 1.18 J/m², against a bar of 0.45 and 1.44 for predicting no change", "least_change_taken_as_resolved": "1.45 J/m²"}, "contact potential": {"bar": "missed, with an error in a change of 0.41 eV, against a bar of 0.30 and 0.82 for predicting no change", "least_change_taken_as_resolved": "0.45 eV"}}}, "warnings": ["Nothing tests how far the two crystals would react in time, or whether this interface could be grown. Other faces, endings or oxygen contents can give very different values."], "caution": "Some of these results are doubtful; see the notes after them.", "substrate": {"formula": "LaBi", "space_group": "Fm-3m", "lattice_lengths_A": [6.63, 6.63, 6.63], "face": "(100)", "cells_in_the_ending": 1, "outer_planes_before_relaxing": "LaBi, LaBi at 3.3 Å", "on_the_relaxed_bare_face": "each element's outermost atom lies at a depth of 0.0 Å for Bi and 0.2 Å for La", "bare_work_function_eV": 3.84}, "film": {"formula": "ThN", "space_group": "Fm-3m", "lattice_lengths_A": [5.16, 5.16, 5.16], "face": "(100)", "cells_in_the_ending": 1, "outer_planes_before_relaxing": "ThN, ThN at 2.6 Å", "on_the_relaxed_bare_face": "each element's outermost atom lies at a depth of 0.0 Å for Th and 0.0 Å for N", "note": "The lattice lengths are the unstrained crystal's, and the bare levels the strained film's.", "bare_work_function_eV": 2.44}, "fit": "8 cells of ThN(100) on 5 of LaBi(100), with [010] along [01-3], in 109.9 Å² and 120 atoms; the film is strained by +1.6% and +1.6% in the plane and −0.9% along its normal", "values": {"work_of_separation_J_per_m2": 1.18, "shortest_distance_across_A": 2.63, "contact_potential_eV": -1.4}, "standard_errors": {"contact_potential_eV": 0.07}, "definitions": {"work_of_separation_J_per_m2": "The energy to part the interface into two relaxed slabs, with the film still strained.", "shortest_distance_across_A": "The shortest distance between an atom of the substrate and one of the film.", "contact_potential_eV": "The film's work function less the substrate's, on the bare faces that join.", "standard_errors": "Rough allowances for tied endings, a field in a slab, charge in r²SCAN's bands or a semimetal's gap on the k-mesh. They aren't statistical, and leave out the method's own error."}, "search": ["the learned potential PET-MAD, with D3's dispersion, relaxed 32 placings, and has a work of separation of 1.13 J/m² for this one", "LaBi ends, before relaxing and in one cell of its face, in LaBi, LaBi at 3.3 Å", "ThN ends, before relaxing and in one cell of its face, in ThN, ThN at 2.6 Å"], "other_endings": [], "bonding": "shortest distance across 2.63 Å (N–La, the film's atom first); contacts within 1.17 times their covalent radii and 0.7 Å of both atoms' shortest: N–La 0.9 per nm² at 2.63 Å, Th–Bi 10.9 per nm² at 3.38–4.02 Å, Th–La 3.6 per nm² at 3.73–3.74 Å", "structure": {"cell_A": [[4.688, 9.376, 0.0], [-9.376, 4.688, 0.0], [0.0, 0.0, 38.4]], "symbols": "La Bi La Bi La Bi La Bi La Bi La Bi La Bi La Bi La Bi La Bi La Bi La Bi La Bi La Bi La Bi La Bi La Bi La Bi La Bi La Bi Th N Th N Th N Th N Th N Th N Th N Th N Th N Th N Th N Th N Th N Th N Th N Th N Th N Th N Th N Th N Th N Th N Th N Th N Th N Th N Th N Th N Th N Th N Th N Th N Th N Th N Th N Th N Th N Th N Th N Th N", "substrate_atoms": 40, "positions_from_the_learned_potential_A": [[-2.35, 7.05, 7.76], [-0.0, 4.7, 7.63], [-4.69, 4.7, 10.92], [-2.35, 7.04, 10.97], [-2.32, 7.04, 14.26], [-4.7, 4.7, 14.22], [-4.76, 4.63, 17.34], [-2.36, 6.94, 17.71], [-2.35, 11.74, 7.76], [-0.0, 9.39, 7.63], [-4.69, 9.39, 10.92], [-2.35, 11.73, 10.97], [-2.33, 11.71, 14.26], [-4.7, 9.37, 14.22], [-4.61, 9.3, 17.33], [-2.42, 11.74, 17.68], [-7.04, 7.05, 7.76], [-4.69, 4.7, 7.63], [-0.0, 0.01, 10.92], [-7.04, 7.04, 10.97], [-7.03, 7.04, 14.24], [-9.37, 4.7, 14.21], [-0.04, 0.08, 17.33], [-7.02, 7.03, 18.04], [2.34, 7.05, 7.76], [-4.69, 9.39, 7.63], [-0.0, 4.7, 10.92], [2.34, 7.04, 10.97], [2.35, 7.06, 14.26], [0.01, 4.68, 14.21], [0.08, 4.74, 17.33], [2.45, 7.01, 17.71], [-2.35, 2.36, 7.76], [-0.0, 0.02, 7.63], [-0.0, 9.39, 10.92], [-2.35, 2.35, 10.97], [-2.36, 2.35, 14.26], [0.0, 9.38, 14.37], [0.02, 9.38, 17.71], [-2.31, 2.43, 17.68], [0.06, 3.56, 30.77], [-6.97, 7.08, 30.71], [-6.97, 7.08, 28.28], [0.06, 3.57, 28.42], [0.05, 3.57, 25.8], [-6.98, 7.08, 25.8], [-6.98, 7.07, 23.38], [0.03, 3.51, 23.2], [-0.02, 3.39, 20.77], [-6.83, 7.18, 21.09], [2.4, 8.25, 30.77], [-4.63, 11.77, 30.71], [-4.63, 11.77, 28.28], [2.4, 8.25, 28.42], [2.4, 8.25, 25.8], [-4.63, 11.77, 25.8], [-4.63, 11.76, 23.35], [2.39, 8.25, 23.22], [2.51, 8.41, 20.76], [-4.6, 11.85, 20.99], [-8.14, 4.73, 30.77], [-5.8, 3.57, 30.71], [-5.8, 3.56, 28.28], [-8.15, 4.74, 28.42], [-8.15, 4.74, 25.8], [-5.81, 3.57, 25.8], [-5.78, 3.56, 23.33], [-8.1, 4.71, 23.19], [-8.02, 4.6, 20.76], [-5.59, 3.87, 20.88], [-4.63, 5.9, 30.77], [-2.28, 4.74, 30.71], [-2.29, 4.73, 28.28], [-4.63, 5.91, 28.42], [-4.63, 5.91, 25.8], [-2.29, 4.74, 25.8], [-2.29, 4.73, 23.34], [-4.6, 5.96, 23.19], [-4.63, 6.1, 20.76], [-2.17, 4.65, 20.99], [-5.8, 9.42, 30.77], [-3.45, 8.26, 30.71], [-3.46, 8.25, 28.28], [-5.8, 9.43, 28.42], [-5.81, 9.43, 25.8], [-3.46, 8.25, 25.8], [-3.45, 8.27, 23.33], [-5.85, 9.47, 23.2], [-5.98, 9.48, 20.77], [-3.77, 8.47, 20.89], [-2.28, 10.59, 30.77], [0.06, 9.43, 30.71], [0.06, 9.42, 28.28], [-2.29, 10.6, 28.42], [-2.29, 10.6, 25.8], [0.05, 9.43, 25.8], [0.05, 9.42, 23.25], [-2.28, 10.6, 23.22], [-2.39, 10.43, 20.75], [0.04, 9.45, 20.61], [-3.46, 2.39, 30.77], [-1.11, 1.22, 30.71], [-1.11, 1.22, 28.28], [-3.46, 2.39, 28.42], [-3.46, 2.39, 25.8], [-1.12, 1.22, 25.8], [-1.13, 1.18, 23.34], [-3.46, 2.39, 23.21], [-3.61, 2.52, 20.75], [-0.81, 1.01, 20.9], [-1.11, 7.07, 30.77], [1.23, 5.91, 30.71], [1.23, 5.9, 28.28], [-1.11, 7.08, 28.42], [-1.12, 7.08, 25.8], [1.23, 5.91, 25.8], [1.2, 5.92, 23.34], [-1.12, 7.09, 23.21], [-0.97, 6.92, 20.75], [1.02, 5.58, 20.91]], "relaxed_positions_A": [[-2.35, 7.05, 7.76], [-0.0, 4.7, 7.63], [-4.69, 4.7, 10.92], [-2.35, 7.04, 10.97], [-2.33, 7.06, 14.26], [-4.7, 4.7, 14.2], [-4.78, 4.62, 17.35], [-2.37, 6.92, 17.69], [-2.35, 11.74, 7.76], [-0.0, 9.39, 7.63], [-4.69, 9.39, 10.92], [-2.35, 11.73, 10.97], [-2.33, 11.71, 14.26], [-4.69, 9.38, 14.2], [-4.6, 9.3, 17.34], [-2.47, 11.76, 17.67], [-7.04, 7.05, 7.76], [-4.69, 4.7, 7.63], [-0.0, 0.01, 10.92], [-7.04, 7.04, 10.97], [-7.03, 7.04, 14.26], [-9.38, 4.71, 14.2], [-0.08, 0.11, 17.34], [-7.03, 7.05, 17.95], [2.34, 7.05, 7.76], [-4.69, 9.39, 7.63], [-0.0, 4.7, 10.92], [2.34, 7.04, 10.97], [2.33, 7.07, 14.26], [0.01, 4.7, 14.19], [0.09, 4.79, 17.33], [2.47, 7.02, 17.69], [-2.35, 2.36, 7.76], [-0.0, 0.02, 7.63], [-0.0, 9.39, 10.92], [-2.35, 2.35, 10.97], [-2.37, 2.35, 14.26], [-0.0, 9.39, 14.36], [0.01, 9.4, 17.82], [-2.31, 2.49, 17.66], [0.05, 3.55, 30.88], [-6.98, 7.08, 30.82], [-6.98, 7.07, 28.39], [0.05, 3.56, 28.53], [0.04, 3.56, 25.91], [-6.99, 7.08, 25.91], [-6.99, 7.08, 23.47], [0.03, 3.54, 23.18], [-0.02, 3.46, 20.82], [-6.89, 7.13, 21.17], [2.39, 8.24, 30.88], [-4.64, 11.77, 30.82], [-4.64, 11.76, 28.39], [2.39, 8.25, 28.53], [2.39, 8.25, 25.91], [-4.64, 11.76, 25.91], [-4.65, 11.76, 23.44], [2.42, 8.23, 23.28], [2.4, 8.29, 20.84], [-4.61, 11.83, 21.06], [-8.15, 4.72, 30.88], [-5.81, 3.56, 30.82], [-5.81, 3.56, 28.39], [-8.16, 4.73, 28.53], [-8.16, 4.73, 25.91], [-5.82, 3.56, 25.91], [-5.79, 3.54, 23.41], [-8.15, 4.72, 23.17], [-8.07, 4.67, 20.81], [-5.7, 3.78, 20.99], [-4.64, 5.9, 30.88], [-2.29, 4.74, 30.82], [-2.3, 4.73, 28.39], [-4.64, 5.9, 28.53], [-4.64, 5.9, 25.91], [-2.3, 4.73, 25.91], [-2.31, 4.73, 23.44], [-4.64, 5.92, 23.17], [-4.64, 6.03, 20.81], [-2.23, 4.68, 21.06], [-5.81, 9.41, 30.88], [-3.46, 8.25, 30.82], [-3.47, 8.24, 28.39], [-5.81, 9.42, 28.53], [-5.82, 9.42, 25.91], [-3.47, 8.25, 25.91], [-3.45, 8.28, 23.41], [-5.83, 9.43, 23.18], [-5.94, 9.45, 20.82], [-3.72, 8.4, 20.99], [-2.29, 10.58, 30.88], [0.05, 9.42, 30.82], [0.05, 9.42, 28.39], [-2.3, 10.59, 28.53], [-2.3, 10.59, 25.91], [0.04, 9.42, 25.91], [0.04, 9.42, 23.32], [-2.33, 10.61, 23.26], [-2.32, 10.56, 20.82], [0.01, 9.41, 20.45], [-3.47, 2.38, 30.88], [-1.12, 1.22, 30.82], [-1.12, 1.21, 28.39], [-3.47, 2.39, 28.53], [-3.47, 2.39, 25.91], [-1.13, 1.22, 25.91], [-1.15, 1.19, 23.42], [-3.46, 2.42, 23.27], [-3.51, 2.39, 20.83], [-0.92, 1.07, 20.99], [-1.12, 7.07, 30.88], [1.22, 5.91, 30.82], [1.22, 5.9, 28.39], [-1.12, 7.08, 28.53], [-1.13, 7.08, 25.91], [1.22, 5.9, 25.91], [1.19, 5.93, 23.42], [-1.14, 7.05, 23.27], [-1.08, 7.04, 20.82], [1.03, 5.67, 20.99]], "largest_force_eV_per_A": 0.072}, "notes_on_the_results": {"warnings": ["LaBi has few states at its Fermi level, which its faces, strain or doping can therefore move, and it's calculated without spin–orbit coupling. On this k-mesh its slab shows a gap of 0.13 eV, within which that level is unsure, and the standard errors allow half of it."]}, "run_times": ["structure search with the learned potential PET-MAD and D3 (120 atoms): 148 s on 16 vCPUs (AMD EPYC).", "r²SCAN+rVV10 relaxation of a slab in our DFT code, 2 runs (80 to 120 atoms): 437 to 3,507 s each on 16 vCPUs (AMD EPYC).", "r²SCAN+rVV10 single point of a slab in our DFT code (120 atoms): 1,782 s on 60 vCPUs (Intel Xeon).", "r²SCAN+rVV10 relaxation of a slab in our DFT code (40 atoms): 41 s on 16 vCPUs (AMD EPYC).", "r²SCAN+rVV10 single point of a slab in our DFT code (40 atoms): 258 s on 16 vCPUs (Intel Xeon).", "r²SCAN+rVV10 single point of a slab in our DFT code (80 atoms): 1,041 s on 16 vCPUs (AMD EPYC)."]}